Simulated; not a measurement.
{"formula": "Sr2CuGa7", "space_group": "P-4m2", "property": "electron–phonon coupling and superconductivity", "method": {"name": "Harmonic phonons and their coupling to the electrons by linear response in r²SCAN, without spin–orbit coupling, and then the isotropic Eliashberg equations, with an assumed μ* of 0.13, the conventional value (arXiv:cond-mat/9604124), which we take at the phonons' root mean square energy", "program": "dft", "known_error": "In our tests on 39 superconductors it gave 0.3 to 5.5 times the measured transition temperature, and typically 1.3 times, on 20 its λ was typically 1.5 times the value inferred from experiment, and a few metals that hardly superconduct, or don't, got transitions of up to 12 K."}, "notes": ["The mesh of phonons stands for a supercell 16 Å wide. The electrons' smearing of 0.4 eV, with which the phonons were calculated, can hide a weak charge-density wave. For the sums over the Fermi surface, the phonons and their coupling were interpolated onto a much denser mesh.", "Our own script gets the gap at 0 K, which is Δ and not 2Δ, from the isotropic transition by Mitrović's fit, the coherence length from that gap, and the penetration depth from λ and the plasma energy, as means over directions for a crystal without defects."], "caution": "Some of these results are doubtful; see the notes after them.", "structure": {"cell": {"a": 4.325, "c": 10.802}, "sites": [["Sr", "2g", 0, 0.5, 0.246], ["Cu", "1a", 0, 0, 0], ["Ga", "1b", 0.5, 0.5, 0], ["Ga", "1c", 0.5, 0.5, 0.5], ["Ga", "1d", 0, 0, 0.5], ["Ga", "2g", 0, 0.5, 0.6376], ["Ga", "2g", 0, 0.5, 0.8743]], "relaxed_in": "r²SCAN", "starting_structure": "a calculated one from the Alexandria database"}, "values": {"electron_phonon_coupling_lambda": 0.62, "lambda_by_the_element_that_moves": {"Sr": 0.11, "Cu": 0.08, "Ga": 0.44}, "three_lowest_branches_share_of_lambda_percent": 36, "most_strongly_coupled_share_of_the_zone_that_gives_half_of_lambda_percent": 30, "superconducting_temperature_K": 1.4, "superconducting_temperature_at_other_mu_star_K": {"0.10": 2.1, "0.16": 0.86}, "superconducting_temperature_anisotropic_K": 1.4, "superconducting_temperature_by_mcmillans_formula_K": 1.7, "superconducting_temperature_by_allen_and_dynes_formula_K": 1.8, "superconducting_gap_meV": 0.21, "gap_spread_percent": 37, "london_penetration_depth_nm": 53, "coherence_length_nm": 450, "sommerfeld_coefficient_with_phonon_enhancement_mJ_per_K2_per_mol_of_formula_units": 12, "states_of_both_spins_at_fermi_level_per_eV_per_atom": 0.31, "plasma_energy_eV": 4.8, "root_mean_square_fermi_speed_1e6_m_per_s": 0.75, "coupling_weighted_logarithmic_mean_phonon_energy_meV": 8.2, "coupling_weighted_root_mean_square_phonon_energy_meV": 14, "lambda_times_mean_square_phonon_energy_meV2": 120, "phonon_energy_below_which_half_of_lambda_lies_meV": 9.9, "highest_phonon_energy_meV": 28}, "ground_state": {"method": "r²SCAN", "program": "dft", "energy_above_hull_meV_per_atom": 9, "magnetic_order": "none"}, "notes_on_the_results": {"notes": ["The density of states is averaged over much less than 0.1 eV, and a mean over that range differs from it.", "The anisotropic transition temperature is from equations that let the gap vary over the Fermi surface, and follow the density of states away from the Fermi level. At a quarter of that temperature, the middle 90% of the states at the Fermi level have gaps of 0.18 to 0.26 meV, a spread of 37% of their mean.", "With an eighth of the points on the mesh for the Fermi surface, λ comes out 7% higher, and the transition within 0.1 K. That is usually mostly the coarser mesh's own error, and no error bar. The full mesh's density of states is within 3% of the converged one. There were 2 runs, in which the phonons' mesh, the k-points and the Fermi surface's mesh stood for supercells of the following widths. At 12, 37 and 98 Å, some phonons came out imaginary between the calculated wavevectors. The run at 16, 33 and 98 Å gave this result. Since another run had very soft or imaginary phonons, the crystal may be nearly unstable, and the result is rougher than usual. At q = (0, 0, 0.5), q = (0.5, 0, 0.5) and q = (0.5, 0.5, 0.5) in the reciprocal axes of the cell that is given, where a distortion would double the primitive cell, the phonons are merely interpolated, so an instability there could be missed."]}, "run_times": {"this_property": ["r²SCAN single point, 2 runs (10 atoms): 16 s (64 k-points) and 41 s (432 k-points) on 4 vCPUs (Intel Xeon).", "r²SCAN relaxation, 2 runs (10 atoms, 5 steps): 10 s (196 k-points) and 22 s (432 k-points) on 16 vCPUs.", "r²SCAN DFPT electron–phonon coupling with its ground state, Boltzmann resistivity and Eliashberg equations, completed despite an imaginary phonon (10 atoms, 216 k-points, 8-point q-mesh, 4,096-point fine k- and q-mesh): 49 min on 60 vCPUs (Intel Xeon).", "r²SCAN DFPT electron–phonon coupling with its ground state, Boltzmann resistivity and Eliashberg equations (10 atoms, 128 k-points, 16-point q-mesh, 3,456-point fine k- and q-mesh): 27 min on 60 vCPUs (Intel Xeon).", "Together these used 76 vCPU-hours."]}}